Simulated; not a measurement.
{"formula": "MnRhSbO6", "space_group": "C2/c", "property": "orbital make-up of the electronic states", "method": {"name": "r²SCAN+U (U = 1.7 eV on Mn), with Löwdin's projections of the states", "program": "our DFT code", "known_error": "In our tests on eleven compounds of Cr to Ni, VASP's U, which acts on other orbitals than our DFT code's, gave the d states 1 to 9 points more of the valence edge, in one made the lowest empty state another band's, and moved the d states' centre up by up to 0.4 eV and the anion's p down by up to 0.6 in the five where those were compared, while another choice of orbitals often changes a share by 10 to 60% of itself."}, "notes": ["Our DFT code projects the states on free atoms' orbitals, made orthogonal by Löwdin's method, and our own script averages over energy, so counts and shares are approximate.", "A shell's centre is the mean energy of the middle 80% of its filled states, over all its element's atoms, and its marks are the means around their 10% and 90% points. Its count includes its share of the bonds, so a formally empty shell has one too.", "What a shell has below the lowest energy that is counted, as in the 2s bands of N, O and F, is left out, so its count can be short.", "Energies are from the Fermi level, and states are counted down to −12 eV, or −17 for Sb 5s. A shell may have gaps between its marks, so its centre is a mean and needn't be a level. Weight in a distant band can pull a mark far out, and the centre too.", "The U lowers the filled states of the shell that it acts on and raises the empty ones, so these figures depend on its size.", "Densities of states are of both spins, and are converged to about 5%, except beside narrow peaks and in dips. Those at the Fermi level are averaged over about 0.1 eV, so beside a steep edge they take in its tail.", "The rest of the states lies in shells that aren't named, such as most elements' outer s, or in no orbital, as between the atoms. Most metals' empty p shells aren't projected on, so their neighbours' counts and shares take in part of that weight.", "These states are calculated without spin–orbit coupling, which would split Sb 5p.", "The remaining notes are on the crystal's structure and ground state.", "The magnetic orders were compared without spin–orbit coupling, which is strong on Rh, and can change which is lowest.", "r²SCAN+U can choose the wrong magnetic order, or give one to a crystal that really has none.", "With a U, an order of the d orbitals can distort a crystal far more than it really does."], "caution": "The crystal's structure or ground state is in some doubt; see the notes after the results.", "structure": {"cell": {"a": 5.192, "b": 8.691, "c": 8.707, "beta": 93.17}, "sites": [["Mn", "4a", 0, 0, 0], ["Rh", "4e", 0, 0.3314, 0.25], ["Sb", "4e", 0, 0.6656, 0.25], ["O", "8f", 0.1454, 0.4968, 0.1293], ["O", "8f", 0.163, 0.167, 0.1263], ["O", "8f", 0.1647, 0.1719, 0.6273]], "relaxed_in": "r²SCAN+U (U = 1.7 eV on Mn)", "starting_structure": "a calculated one from the Alexandria database"}, "values": {"filled_shells": {"Mn 3d": {"electrons_per_atom": 4.9, "centre_eV": -3.97, "lower_mark_eV": -6.1, "upper_mark_eV": -1.3}, "Rh 4d": {"electrons_per_atom": 7.0, "centre_eV": -3.32, "lower_mark_eV": -6.7, "upper_mark_eV": -0.4}, "Sb 5s": {"electrons_per_atom": 0.7, "centre_eV": -8.7, "lower_mark_eV": -9.3, "upper_mark_eV": -3.4}, "Sb 5p": {"electrons_per_atom": 1.0, "centre_eV": -5.88, "lower_mark_eV": -7.1, "upper_mark_eV": -3.0}, "O 2p": {"electrons_per_atom": 4.9, "centre_eV": -3.83, "lower_mark_eV": -6.8, "upper_mark_eV": -1.2}}, "states_at_the_fermi_level_per_eV_per_atom": 0.33, "mean_states_per_eV_per_atom_in_ranges_from_the_fermi_level": {"−1.5 to 0 eV": 0.51, "−0.3 to 0 eV": 0.31, "0 to 0.3 eV": 0.32, "0 to 1.5 eV": 0.15}, "shares_at_the_fermi_level_percent": {"O 2p": 46, "Rh 4d": 43, "Mn 3d": 7, "Sb 5p": 1, "Sb 5s": 1, "the rest": 3}, "states_at_the_fermi_level_per_eV_per_atom_of_its_element": {"Mn 3d": 0.2, "Rh 4d": 1.26, "Sb 5s": 0.015, "Sb 5p": 0.021, "O 2p": 0.23}}, "ground_state": {"method": "r²SCAN+U", "program": "our DFT code", "energy_above_hull_meV_per_atom": 131, "magnetic_order": "ferrimagnetic"}, "notes_on_the_results": {"notes": ["Within 1.5 eV of the Fermi level the density of states, per eV and atom and averaged over about 0.1 eV, is highest (0.71) at −0.50 eV. Within 1.5 eV of the Fermi level it is lowest (0.000) at the upper end of that range.", "The remaining notes are on the crystal's structure and ground state.", "The electrons with a U may settle in several states, and this is the lowest that a search found in this cell.", "The crystal comes out as a metal with its U, which suits insulators: a U favours moments, and an order of charges or orbitals that would open a gap can be missed.", "r²SCAN+U can leave a compound of trivalent Mn without a gap, and in another magnetic order, where the real one is an insulating antiferromagnet.", "The search for its ground state included starts in which octahedra of Mn had been given a Jahn–Teller distortion. Other distortions weren't searched for, so the crystal may be unstable against one.", "Its competing phases had fewer starts in their searches, so one with Mn may have a lower state too, which would raise the energy above the hull."]}, "run_times": {"this_property": ["Our DFT code, r²SCAN+U single point with density of states (18 atoms, 256 k-points, 1,800-point k-mesh for the density of states, spin-polarised): 3.9 min on 16 vCPUs (Intel Xeon)."]}}